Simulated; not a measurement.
{"formula": "Dy2BiO2", "space_group": "I4/mmm", "property": "electric field gradients and quadrupole couplings", "method": {"name": "r²SCAN", "program": "our DFT code", "known_error": "In our tests on 74 crystals, 83 quadrupole couplings of various elements lay typically 10% from the measured ones, and within 25% four times in five, though small ones can be far off."}, "notes": ["The gradients are for atoms at rest. Vzz is the tensor's principal value of largest size. A coupling is the size of eQVzz/h, for the isotope's tabulated quadrupole moment Q (Stone, IAEA, INDC(NDS)-0833, 2021, and for Bi arXiv:2503.19488). The gradients are calculated with harder PAW data than usual, which can change the gradients at elements other than Bi by about a tenth.", "Spin–orbit coupling is left out, which can move the gradients at and beside Bi. In our tests it moved some heavy elements' by next to nothing, and Bi's in Bi₂Se₃ by over half.", "In our tests on five metals of lanthanides with 4f in the core, each relaxed in both codes, our DFT code's and VASP's gradients at atoms other than the lanthanide and Pt differed by up to a quarter, and small ones and their asymmetries by more.", "Any hyperfine field from the 4f moments of Dy is left out.", "The remaining notes are on the crystal's structure and ground state.", "Dy is calculated as trivalent, with its 4f electrons held in the core, so their moment and levels are left out. Its PAW file is pslibrary's, regenerated with an added f projector that was set by agreement with VASP.", "The ground state's values with spin–orbit coupling are our DFT code's without it, plus the changes that VASP finds in r²SCAN, since our DFT code can't add it with our PAW files that hold 4f electrons in the core."], "caution": "Some of these results are doubtful; see the notes after them.", "values": {"sites": {"Dy": {"Vzz_1e21_V_per_m2": null}, "Bi": {"Vzz_1e21_V_per_m2": -81.8, "asymmetry": 0.0, "Vzz_axis": "along c", "isotope": "209Bi", "quadrupole_coupling_size_MHz": 834, "highest_NQR_line_MHz": 139}, "O": {"Vzz_1e21_V_per_m2": 1.02, "asymmetry": 0.0, "isotope": "17O", "quadrupole_coupling_size_MHz": 0.631, "highest_NQR_line_MHz": 0.189}}}, "structure": {"cell": {"a": 3.857, "c": 13.461}, "sites": [["Dy", "4e", 0, 0, 0.3319], ["Bi", "2a", 0, 0, 0], ["O", "4d", 0, 0.5, 0.25]], "relaxed_in": "r²SCAN", "starting_structure": "a calculated one from the Materials Project"}, "ground_state": {"method": "r²SCAN", "program": "our DFT code", "energy_above_hull_meV_per_atom": 0, "magnetic_order_without_4f_moments": "none"}, "notes_on_the_results": {"notes": ["In 10²¹ V/m², Vzz comes out as +11.3 (asymmetry 0.00) at Dy. That isn't given as a value, since the 4f electrons are frozen as a round shell, which leaves out their own gradient.", "By Löwdin's projections, Bi's p orbital along the axis of Vzz holds 1.47 electrons, and the two across it 1.16 each on average. These counts move charge from anions to cations, so they compare only between sites with like neighbours, and to about 0.03 electron. In our tests such counts followed large changes of a gradient, but not always those of about 10%.", "At O, a coarser mesh of k-points may change the gradient by up to a quarter, or by 0.04 × 10²¹ V/m² where it is small."]}, "run_times": {"this_property": ["Our DFT code, r²SCAN single point with electric field gradients, 2 runs (5 atoms, 800 eV cutoff): 20 s (1,944 k-points) and 31 s (3,888 k-points) on 4 vCPUs (AMD EPYC).", "Our DFT code, r²SCAN single point (5 atoms, 972 k-points): 10 s on 4 vCPUs (AMD EPYC).", "Together these used 4.1 vCPU-minutes."]}}